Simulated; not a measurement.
{"material": "amorphous Nb₅₀Ti₅₀ oxide", "family": "optical oxide films and glasses", "design": {"base": "Ti", "second": "Nb", "second_percent": 50, "third": null, "third_percent": 0, "fourth": null, "fourth_percent": 0}, "nominal_atomic_percent": {"Nb": 15.38, "O": 69.23, "Ti": 15.38}, "method": "The learned potential PET-MAD-S 1.6 cooled 6 melts of about 104 atoms (starting temperature 3200 to 3800 K) at 69 to 83 K/ps, with its pressure corrected to DFT's, to 45% of their starting temperature, and then to 300 K in a few ps. r²SCAN+rVV10 then relaxed each glass's atoms and volume at 0 K. Springs kept the hot anions from pairing. So fast a quench leaves more disorder than a real glass has, and the composition may really crystallise or unmix. VASP then calculated the cells in r²SCAN+rVV10 at one k-point, without spin. A cell counts as relaxed if no force is over 0.15 eV/Å. A learned potential proposes how the ions follow a strain or a field, and directions in which it slides are pinned. That can leave one cell's modulus a fifth too high. The moduli are Voigt's averages, an upper bound. Neighbours are counted within 1.32 times the cation's usual distance to its three nearest anions, and their means are over the cations. The mean bond length averages each kind of bond's median. The formation energy is from the elements' crystals and molecules, whose runs had their own cutoff and k-meshes, with no correction. The electrons' responses are plain r²SCAN's. The spectrum is of independent electrons on a finer mesh, with the empty bands raised by HSE06's shift. Tauc's line is fitted where α is 30,000 to 200,000 per cm, and no gap is given where it ends well below the cells' lowest transitions. The index is at 633 nm, from ε∞ in a finite field, with that spectrum's dispersion.", "check_against_measurements": {"summary": "Against measurements on dense films and bulk glasses of oxides and oxynitrides, this method's mean error, and its root-mean-square error in a change, were: density 1% low and 5% (45 cases); Young's modulus 18% low and 21% (29 cases); index 1% high and 3% (34 cases); dielectric constant κ 3% low and 37% (76 cases); Tauc gap 13% low and 23% (31 cases, and 1 with no value). Over amorphous materials of all sorts, they were 1% high and 2% for 50 bond lengths, and 1% high and 13% for 53 coordination numbers. No formation energy or thermal conductivity was compared.", "properties": {"density": {"bar": "met", "least_change_taken_as_resolved": "12%"}, "Young's modulus": {"bar": "missed, with an error in a change of 21% (23% among films), against a bar of 11% and 64% for predicting no change", "least_change_taken_as_resolved": "26%"}, "refractive index": {"bar": "missed, with an error in a change of 4.1% among films, against a bar of 3.5% and 19% for predicting no change", "least_change_taken_as_resolved": "7%"}, "dielectric constant κ": {"bar": "missed, with an error in a change of 37% (45% among films), against a bar of 15% and 90% for predicting no change", "least_change_taken_as_resolved": "57%"}, "Tauc gap": {"bar": "missed, with an error in a change of 23%, against a bar of 9% and 39% for predicting no change", "least_change_taken_as_resolved": "26%"}, "mean bond length": {"bar": "missed, with an error in a change of 2.7% among films, against a bar of 2% and 22% for predicting no change", "least_change_taken_as_resolved": "4%"}, "mean coordination number": {"bar": "missed, with an error in a change of 13% (15% among films), against a bar of 10% and 69% for predicting no change", "least_change_taken_as_resolved": "17%"}}}, "density_g_per_cm3": {"mean": 4.281, "standard_error": 0.069, "cells": 6}, "youngs_modulus_gpa": {"mean": 96.154, "standard_error": 3.117, "cells": 6}, "refractive_index": {"mean": 2.312, "standard_error": 0.03, "cells": 4}, "static_dielectric_constant": {"mean": 27.968, "standard_error": 1.87, "cells": 4}, "tauc_gap_ev": {"mean": 4.038, "standard_error": 0.041, "cells": 4}, "mean_coordination": {"mean": 5.604, "standard_error": 0.039, "cells": 6}, "mean_bond_length_angstrom": {"mean": 1.95, "standard_error": 0.004, "cells": 6}, "formation_energy_ev_per_atom": {"mean": -3.045, "standard_error": 0.001, "cells": 6}, "reuss_lower_bound_on_youngs_modulus_gpa": 87.943, "neighbours": {"Nb": {"O": {"number": 5.833, "median_distance_angstrom": 1.978}}, "O": {"Nb": {"number": 1.296, "median_distance_angstrom": 1.978}, "Ti": {"number": 1.194, "median_distance_angstrom": 1.92}}, "Ti": {"O": {"number": 5.375, "median_distance_angstrom": 1.92}}}, "spectrum": {"note": "Near and below the gap it includes the defect states that so fast a quench leaves.", "photon_energy_ev": [3.0, 3.5, 4.0, 4.5, 5.0, 5.5, 6.0, 6.5, 7.0], "epsilon_2": [0.0, 0.0, 0.009, 1.131, 4.016, 6.432, 6.819, 6.331, 5.827]}, "notes_on_the_results": {"remarks": ["HSE06's highest filled and lowest empty levels at Γ, which may be a defect's, lie 4.16, 4.06, 4.23, 4.11 eV apart in the cells. It puts the six levels on each side of the gap 1.11 eV further apart, on average, than r²SCAN does.", "Tauc's line is fitted to the cells' mean r²SCAN spectrum of independent electrons, raised by that much, where α is 30,000 to 200,000 cm⁻¹. α first reaches 10,000 cm⁻¹ at 4.20 eV and 100,000 cm⁻¹ at 4.55 eV.", "The cells' own indices are 2.300, 2.380, 2.236, 2.328, and those cells' mean density is 4.245 g/cm³."]}, "run_times": ["melt and quench on the learned potential PET-MAD-S 1.6 (with VASP's single points, to correct its pressure), 6 runs (104 atoms): 4,145 to 6,263 s each on 4 vCPUs (AMD EPYC, Intel Xeon).", "r²SCAN+rVV10 relaxation in VASP, 6 runs (104 atoms): 454 to 1,644 s each on 16 vCPUs (AMD EPYC, Intel Xeon).", "r²SCAN response to a field in VASP, 4 runs (104 atoms): 1,837 to 4,402 s each on 16 vCPUs (AMD EPYC, Intel Xeon).", "r²SCAN response to a field in VASP (again, by damped steps, as the Born charges had missed their sum rule) (104 atoms): 4,666 s on 16 vCPUs (AMD EPYC).", "r²SCAN+rVV10 force constants in VASP, 4 runs (104 atoms): 670 to 1,038 s each on 16 vCPUs (AMD EPYC, Intel Xeon).", "r²SCAN+rVV10 elastic constants in VASP, 6 runs (104 atoms): 879 to 4,014 s each on 16 vCPUs (AMD EPYC, Intel Xeon).", "HSE06 levels in VASP, 4 runs (104 atoms): 205 to 499 s each on 16 vCPUs (AMD EPYC, Intel Xeon).", "r²SCAN optical spectrum in VASP, 4 runs (104 atoms): 530 to 1,083 s each on 16 vCPUs (AMD EPYC, Intel Xeon)."]}